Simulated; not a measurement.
{"formula": "BiNbO4", "space_group": "C2/c", "property": "spin–orbit splittings at the band edges", "method": {"name": "r²SCAN with spin–orbit coupling", "program": "dft", "known_error": "In our tests on 11 semiconductors with no atom heavier than tellurium, r²SCAN's split-off energies were typically 5% under the measured ones (in Carrier and Wei, arXiv:cond-mat/0403409), while its gaps are usually too narrow, and its spin splittings have had only one test against measurement (Sakano et al., arXiv:1205.3005)."}, "notes": ["The bands, and so the gap, were made self-consistent with spin–orbit coupling, with no atom moved.", "The crystal has an inversion, which with time reversal keeps every level twofold, so no band's spins are split.", "Coordinates of k are in the reciprocal axes of the conventional cell."], "caution": "The crystal's structure or ground state is in some doubt; see the notes after the results.", "structure": {"cell": {"a": 12.155, "b": 4.968, "c": 5.635, "beta": 100.46}, "sites": [["Bi", "4e", 0, 0.2198, 0.25], ["Nb", "4c", 0.25, 0.25, 0], ["O", "8f", 0.0967, 0.0898, 0.9519], ["O", "8f", 0.1979, 0.5178, 0.7391]], "relaxed_in": "r²SCAN", "starting_structure": "a calculated one from the Open Quantum Materials Database"}, "values": {"r²SCAN_gap_without_the_coupling_eV": 2.53, "r²SCAN_gap_with_the_coupling_eV": 2.51, "valence_top_at": "near k = (0.01, 0.13, 0)", "conduction_bottom_at": "zone-boundary point k = (1, 0, 0)", "valence_spin_splitting_meV": 0, "valence_spin_splitting_coefficient_α_eV_Å": 0, "conduction_spin_splitting_meV": 0, "conduction_spin_splitting_coefficient_α_eV_Å": 0}, "measured": ["Measured on BiNbO4 (phase not stated): band gap 2.6 eV.", "Measured on BiNbO4 (phase not stated): band gap 3.5 eV.", "Measured on BiNbO4 (Pnna): band gap 3.08 eV (powder, diffuse reflectance)."], "ground_state": {"method": "r²SCAN", "program": "dft", "energy_above_hull_meV_per_atom": 21, "magnetic_order": "none"}, "notes_on_the_results": {"notes": ["Without the coupling, neither edge is a threefold level that lies clear of the other bands, so no split-off energy is given.", "The remaining notes are on the crystal's structure and ground state.", "The crystal's relaxation moved far from the starting structure.", "The crystal lies 21 meV per atom above another structure of this formula, a measured one (COD 1532718) in space group Pnna.", "Without spin–orbit coupling, a wide gap in r²SCAN of an oxide of Bi is typically within about 10% of the measured edge of absorption."]}, "run_times": {"this_property": ["r²SCAN+SOC single point with band energies (12 atoms, 60 k-points, with a search for the band edges over many further k-points): 7 s on 16 vCPUs (AMD EPYC)."]}}